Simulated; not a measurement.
{"formula": "V2PtGa", "space_group": "P4/mmm", "property": "magnetic ordering temperature, exchange couplings and magnons", "method": {"name": "r²SCAN linear response, with a classical Monte Carlo", "program": "The DFT code and UppASD 6.0.2"}, "notes": ["The spins are turned slightly, with all the electrons free to relax, and the energy is mapped on E = −Σ J e·e over pairs of unit vectors, so a positive J favours parallel spins.", "The model leaves out anisotropy, which can hold a collinear order against a small gain.", "The Curie–Weiss temperature is much rougher than an ordering temperature, and can have the wrong sign where couplings compete.", "A coupling's neighbours are the number of such pairs that an atom of its first site has, on average.", "The values leave out spin–orbit coupling.", "The remaining notes are on the crystal's structure and ground state.", "r²SCAN can give a metal moments that are too large, or that the real one lacks, and can choose the wrong order."], "caution": "Some of these results are doubtful; see the notes after them.", "values": {"neel_temperature_K": null, "mean_field_temperature_K": null, "curie_weiss_temperature_K": -1150, "model_keeps_the_order": false, "magnon_bandwidth_meV": null, "mean_spins_with_what_they_induce_μB": {"V": 1.74}, "chief_couplings": [{"pair": "V–V", "distance_Å": 2.63, "neighbours": 4, "spins": "opposed", "J_meV": -65.3}, {"pair": "V–V", "distance_Å": 3.71, "neighbours": 2, "spins": "parallel", "J_meV": -16.7}, {"pair": "V–V", "distance_Å": 3.71, "neighbours": 2, "spins": "parallel", "J_meV": -11.8}, {"pair": "V–V", "distance_Å": 4.15, "neighbours": 2, "spins": "parallel", "J_meV": 2.4}, {"pair": "V–V", "distance_Å": 4.91, "neighbours": 8, "spins": "opposed", "J_meV": -1.1}, {"pair": "V–V", "distance_Å": 5.25, "neighbours": 4, "spins": "parallel", "J_meV": 9.9}, {"pair": "V–V", "distance_Å": 5.57, "neighbours": 8, "spins": "parallel", "J_meV": -1.9}]}, "structure": {"cell": {"a": 3.713, "c": 4.152}, "sites": [["V", "2e", 0, 0.5, 0.5], ["Pt", "1a", 0, 0, 0], ["Ga", "1c", 0.5, 0.5, 0]], "relaxed_in": "r²SCAN", "starting_structure": "a calculated one from the Alexandria database"}, "ground_state": {"method": "r²SCAN", "program": "dft", "energy_above_hull_meV_per_atom": 18, "magnetic_order": "antiferromagnetic"}, "notes_on_the_results": {"notes": ["The state that began with all its spins parallel has moments of quite other sizes, and lies 114 meV per spin above this order in r²SCAN, which is far less than in the model. So its spins don't follow the model, and none of these values can be relied on.", "In this calculation it is a metal.", "All of one atom's couplings add up to: V +257 meV. In such a sum each counts as positive where it favours this order. The model fades them out between 12 and 24 Å, and each sum is of the faded ones, though the chief couplings are given whole. In the model, parallel spins lie 277 meV per spin above this order, with the structure held.", "Cooled in UppASD, the model ends in another collinear order, 1.3 meV per spin below this order. That gain is 1.0% of the cooled state's energy. In that state the V–V pairs at 5.57 Å that are parallel in this order have a mean cosine of −1.00, and the V–V pairs at 7.19 Å that are opposed in this order have a mean cosine of +1.00.", "In a classical Monte Carlo (UppASD) the cooled state orders at 607 K, against 1010 K in mean field. Since that state isn't the collinear order that was calculated, neither of its temperatures is given as a value. Couplings from small turns may not hold so far from the calculated order, so they suggest only that turning some spins would lower it.", "The response is on a k-mesh of 1,728 points, with a smearing of 0.1 eV.", "A metal's distant couplings converge slowly. In our test on 142 metals of up to 16 atoms, by the force theorem, a k-mesh 1.5 times as fine, with the couplings faded out by 36 Å, changed the mean-field temperature by a median 1%. It changed those stiffnesses and magnon speeds that we would give as values by a median 3%, and one in ten by over 14%, and it reversed the order's stability against small turns in 9 of the metals."]}, "run_times": {"this_property": ["r²SCAN single point (4 atoms, 250 k-points, spin-polarised, light settings): 11 s on 4 vCPUs (Intel Xeon).", "r²SCAN single point with exchange couplings (4 atoms, 1,728 k-points, spin-polarised): 7.5 min on 4 vCPUs (Intel Xeon).", "UppASD, classical Heisenberg Monte Carlo temperature scan with the model's ground state (2 spins and 2,030 couplings per cell, supercells of some thousands of spins): 9.3 min on 4 vCPUs (AMD EPYC).", "Together these used 68 vCPU-minutes."]}}